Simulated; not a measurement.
{"formula": "Mg2Pd2Zn", "space_group": "Immm", "property": "electric field gradients and quadrupole couplings", "method": {"name": "r²SCAN", "program": "our DFT code", "known_error": "In our tests on 74 crystals, 83 quadrupole couplings of various elements lay typically 10% from the measured ones, and within 25% four times in five, though small ones can be far off."}, "notes": ["The gradients are for atoms at rest. Vzz is the tensor's principal value of largest size. A coupling is the size of eQVzz/h, for the isotope's tabulated quadrupole moment Q (Stone, IAEA, INDC(NDS)-0833, 2021).", "The gradient at Pd is what is left of large parts that cancel. In our repeats of gradients over 0.3 × 10²¹ V/m² that passed our other checks, our DFT code's and VASP's sizes differed by over a quarter at 3 of 36 sites of Pd and 12 of 55 of Pt."], "caution": "Some of these results are doubtful; see the notes after them.", "structure": {"cell": {"a": 4.019, "b": 5.627, "c": 7.549}, "sites": [["Mg", "4i", 0, 0, 0.3031], ["Pd", "4g", 0, 0.2629, 0], ["Zn", "2b", 0, 0.5, 0.5]], "relaxed_in": "r²SCAN", "starting_structure": "a calculated one from the Alexandria database"}, "values": {"sites": {"Mg": {"Vzz_1e21_V_per_m2": -1.34, "asymmetry": 0.48, "isotope": "25Mg", "quadrupole_coupling_size_MHz": 6.45, "highest_NQR_line_MHz": 1.86}, "Pd": {"Vzz_1e21_V_per_m2": -12.7, "asymmetry": 0.44, "isotope": "105Pd", "quadrupole_coupling_size_MHz": 202, "highest_NQR_line_MHz": 58.6}, "Zn": {"Vzz_1e21_V_per_m2": 8.75, "asymmetry": 0.86, "Vzz_axis": "along c", "isotope": "67Zn", "quadrupole_coupling_size_MHz": 25.8, "highest_NQR_line_MHz": 6.99}}}, "ground_state": {"method": "r²SCAN", "program": "our DFT code", "energy_above_hull_meV_per_atom": 61, "magnetic_order": "none"}, "notes_on_the_results": {"notes": ["At Mg and Pd, a coarser mesh of k-points may change the gradient by up to a quarter, or by 0.04 × 10²¹ V/m² where it is small.", "Where the asymmetry is near 1, Vzz's sign and axis say little."]}, "run_times": {"this_property": ["Our DFT code, r²SCAN single point with electric field gradients (5 atoms, 4,800 k-points): 12 s on 16 vCPUs (AMD EPYC).", "Our DFT code, r²SCAN single point with electric field gradients (5 atoms, 2,304 k-points): 29 s on 4 vCPUs (AMD EPYC).", "Together these used 5.1 vCPU-minutes."]}}